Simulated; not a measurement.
{"formula": "Ba5I2O12", "space_group": "Pnma", "property": "effective masses", "method": {"name": "r²SCAN without spin–orbit coupling or phonons, as the bare bands' conductivity masses, averaged over each edge's carriers at 300 K", "program": "The DFT code and BoltzTraP2 26.3.1", "known_error": "We have no test on bands as narrow as its holes', whose masses depend strongly on the functional, and whose real carriers often hop as small polarons, while in our tests the electrons' masses of 12 semiconductors were 8% off HSE06's."}, "notes": ["A carrier's mass is the harmonic mean over directions.", "The distance to the next band is the least at one k-point, among the states within 0.1 eV of the edge.", "Values are capped at 50 mₑ. A heavier mass is only rough, and the interpolation's noise can make it far too light.", "Coordinates of k are in the reciprocal axes of the conventional cell.", "The remaining notes are on the crystal's structure and ground state.", "The gap in r²SCAN is typically 20 to 30% too narrow, by our tests."], "structure": {"cell": {"a": 19.851, "b": 5.904, "c": 10.619}, "sites": [["Ba", "4c", 0.0478, 0.25, 0.0885], ["Ba", "4c", 0.1403, 0.25, 0.3842], ["Ba", "4c", 0.1996, 0.25, 0.7413], ["Ba", "4c", 0.3421, 0.25, 0.4775], ["Ba", "4c", 0.4273, 0.25, 0.0929], ["I", "4c", 0.0135, 0.25, 0.7497], ["I", "4c", 0.2391, 0.25, 0.1028], ["O", "4c", 0.0762, 0.25, 0.6143], ["O", "4c", 0.1728, 0.25, 0.9773], ["O", "4c", 0.3039, 0.25, 0.2339], ["O", "4c", 0.4556, 0.25, 0.6072], ["O", "8d", 0.0364, 0.5216, 0.3323], ["O", "8d", 0.064, 0.019, 0.8302], ["O", "8d", 0.1892, 0.0233, 0.1855], ["O", "8d", 0.212, 0.5228, 0.5191]], "relaxed_in": "r²SCAN", "starting_structure": "a calculated one from the Materials Project"}, "values": {"electron_mass_mₑ": 0.81, "electron_masses_by_direction_mₑ": {"along b": 0.65, "along a": 0.9, "along c": 0.94}, "electron_density_of_states_mass_mₑ": 0.76, "effective_density_of_conduction_states_at_300_K_per_cm3": 1.7e+19, "conduction_bottom_at": "Γ", "distance_to_the_next_conduction_band_eV": 0.02, "hole_mass_mₑ": 5.0, "hole_masses_by_direction_mₑ": {"along b": 1.7, "along c": "over 50", "along a": "over 50"}, "hole_density_of_states_mass_mₑ": 8.9, "effective_density_of_valence_states_at_300_K_per_cm3": 6.7e+20, "valence_top_at": "near k = (0, 0, 0.33)", "distance_to_the_next_valence_band_eV": 0.0}, "ground_state": {"method": "r²SCAN", "program": "dft", "energy_above_hull_meV_per_atom": 0, "magnetic_order": "none"}, "notes_on_the_results": {"notes": ["The valence band comes within 0.02 eV of its top at Γ too.", "Holes, whose edge lies at a point near k = (0, 0, 0.33): 1.71 mₑ along b, 110 along c and 140 along a, with a harmonic mean of 4.99. Their band comes within 0.02 eV of that edge at Γ, where the gap counts as direct. Their density-of-states mass, with all bands and valleys, is 8.95 mₑ. At the edge's own wavevector, the next band lies 0.01 eV lower. Among the states within 0.1 eV of the edge, that vertical distance falls to zero."]}, "run_times": {"this_property": ["r²SCAN single point with band energies, 6 runs (76 atoms, 8 k-points): from 21 s (bands at 18 k-points) to 7.4 min (bands at 320 k-points) on 16 vCPUs, summing to 17 min.", "BoltzTraP2, band interpolation and Boltzmann transport (76 atoms, 26 bands, 228 irreducible k-points): 11 s on 4 vCPUs (AMD EPYC).", "Together these used 4.6 vCPU-hours."]}}